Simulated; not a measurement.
{"formula": "Rh2Pt6Sn", "space_group": "P4_2/mnm", "property": "Bader charges", "method": {"name": "r²SCAN, with Bader's analysis of the density", "program": "our DFT code", "known_error": "In our tests on over 100 crystals, our DFT code's and VASP's mean charges of an element differed by 0.01 e in the median, and by about 0.3 e at most, in perchlorates, where our DFT code's match a calculation with all the electrons."}, "notes": ["Sites are numbered by element in the order of the structure's list, and are given only where an element's atoms differ by 0.05 e or more.", "A Bader charge is not an oxidation state: in a salt it's usually smaller, and in an alloy it also counts how the atoms share the space.", "Our own script averages the atoms' charges, and gives any maximum of the density on a bond between two like atoms of a non-metal or metalloid to those atoms.", "Electrons between the atoms, as in an electride, count as an atom's unless the density has a maximum there.", "The values leave out spin–orbit coupling."], "values": {"mean_charges_e": {"Rh": 0.07, "Pt": -0.23, "Sn": 1.23}, "charges_of_unlike_sites_e": {"Pt1": -0.28, "Pt2": -0.2}, "mean_basin_volumes_Å3": {"Rh": 14.1, "Pt": 16.1, "Sn": 12.9}}, "structure": {"cell": {"a": 8.372, "c": 3.938}, "sites": [["Rh", "4f", 0.3364, 0.3364, 0], ["Pt", "4g", 0.3315, 0.6685, 0], ["Pt", "8i", 0.0022, 0.3322, 0], ["Sn", "2a", 0, 0, 0]], "relaxed_in": "r²SCAN", "starting_structure": "a calculated one from the Alexandria database"}, "ground_state": {"method": "r²SCAN", "program": "our DFT code", "energy_above_hull_meV_per_atom": 25, "magnetic_order": "none"}, "run_times": {"this_property": ["Our DFT code, r²SCAN single point with Bader charges (18 atoms, 350 k-points): 24 s on 16 vCPUs (Intel Xeon)."]}}